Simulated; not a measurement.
{"formula": "Sr3Au2Sn7", "space_group": "P2/m", "property": "plasma frequency and Fermi velocity", "method": {"name": "r²SCAN", "program": "The DFT code and BoltzTraP2 26.3.1", "known_error": "In our tests on 28 metals, its plasma frequencies missed the measured ones by 13% in the median and were mostly too high, most of all in the magnets Fe and FeSn, at 1.7 and 2.6 times the measured."}, "notes": ["The sums over the Fermi surface are at 300 K, without spin–orbit coupling. The plasma frequency is Drude's, unscreened. All electrons are taken to have one mean free path λ, which isn't calculated. Correlations that make electrons heavier are left out.", "The remaining notes are on the crystal's structure and ground state.", "r²SCAN puts grey tin, the reference for Sn, about 0.1 eV per atom too far below white tin, the metal (against the real difference in Mehl et al., arXiv:2010.07168). So a metal's formation energy can be about 0.1 eV too high for each Sn atom, as our fit to measured intermetallics also finds, with a wide scatter. That changes its energy above the hull only where elemental Sn is a competing phase."], "caution": "Some of these results are doubtful; see the notes after them.", "values": {"plasma_frequency_eV": 3.4, "rms_fermi_velocity_1e5_m_per_s": 6.1, "resistivity_times_mean_free_path_1e-16_ohm_m2": 28.4, "lowest_plasma_frequency_eV": 2.12, "highest_plasma_frequency_eV": 3.94, "resistivity_times_mean_free_path_along_best_axis_1e-16_ohm_m2": 21.9, "resistivity_times_mean_free_path_along_worst_axis_1e-16_ohm_m2": 58.1}, "structure": {"cell": {"a": 4.787, "b": 4.789, "c": 14.918, "beta": 99.21}, "sites": [["Sr", "1a", 0, 0, 0], ["Sr", "2n", 0.3196, 0.5, 0.6394], ["Au", "2m", 0.1341, 0, 0.2667], ["Sn", "1e", 0.5, 0.5, 0], ["Sn", "2m", 0.2241, 0, 0.4478], ["Sn", "2m", 0.4158, 0, 0.8322], ["Sn", "2n", 0.0834, 0.5, 0.167]], "relaxed_in": "r²SCAN", "starting_structure": "a calculated one from the Alexandria database"}, "ground_state": {"method": "r²SCAN", "program": "dft", "energy_above_hull_meV_per_atom": 59, "magnetic_order": "none"}, "notes_on_the_results": {"notes": ["The plasma frequency is 3.94 eV along a, 3.84 along b and 2.12 normal to the ab plane, with a root mean square of 3.40. On their own k-mesh, these sums have 0.34 states per eV and atom at the Fermi level.", "The resistivity times λ is 21.9 × 10⁻¹⁶ Ω m² along a, 23.4 along b and 58.1 normal to the ab plane, with a harmonic mean of 28.4.", "A check of the slopes at some points suggests that the interpolation makes the plasma frequency about 4% too low.", "The remaining notes are on the crystal's structure and ground state.", "The crystal's structure is within 0.1 Å of space group Cmmm."]}, "run_times": {"this_property": ["r²SCAN single point with band energies, 19 runs (12 atoms, 140 k-points): from 16 s (bands at 72 k-points) to 81 s (bands at 1,501 k-points) on 16 vCPUs (AMD EPYC), summing to 18 min.", "BoltzTraP2, band interpolation and Boltzmann transport, 4 runs (12 atoms, 7 bands): from 3 s (72 irreducible k-points) to 9 s (1,318 irreducible k-points) on 4 vCPUs (AMD EPYC), summing to 21 s.", "BoltzTraP2, band interpolation and Boltzmann transport, 2 runs (12 atoms, 7 bands): 34 s (3,732 irreducible k-points) and 6.8 min (10,506 irreducible k-points) on 32 vCPUs (AMD EPYC).", "Together these used 8.8 vCPU-hours."]}}